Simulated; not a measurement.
{"formula": "Ba3CrZr2O9", "space_group": "C2/m", "property": "lattice thermal conductivity", "of": {"temperature_K": 300}, "method": {"name": "the phonons' Boltzmann equation with three-phonon, four-phonon and isotope scattering but none by spins, and wave-like tunnelling between branches, on forces from r²SCAN+U", "program": "The DFT code, phono3py 4.13 and FourPhonon 1.3, with our own scripts for the force constants", "known_error": "Our test against measurement left out runs that failed such a check."}, "notes": ["The crystal is taken as perfectly ordered, and any mixing of its elements on one kind of site, as in a solid solution, would usually lower the conductivity, and greatly if their masses differ widely.", "The forces are those of the antiferromagnetic state that was calculated, at 0 K. Heat that the spins carry is left out, and so is their scattering of phonons. That scattering would lower the lattice's part, above all where the spins are disordered. In our test at 300 K, MnF₂, MnO and MnTe, and NiO and Fe₂O₃ with a U, came out at 0.7 to 1.4 times their measured conductivities, but Cr₂O₃ at 3.4 times.", "An element's sites are numbered in the order in which the structure lists them.", "Wavevectors q are in the reciprocal axes of the conventional cell.", "The remaining notes are on the crystal's structure and ground state.", "r²SCAN+U can choose the wrong magnetic order, or give one to a crystal that really has none.", "With a U, an order of the d orbitals can distort a crystal far more than it really does."], "caution": "Some of these results are doubtful; see the notes after them.", "values": {"conductivity_W_per_m_K": null}, "structure": {"cell": {"a": 10.088, "b": 5.779, "c": 7.115, "beta": 90.6}, "sites": [["Ba", "2a", 0, 0, 0], ["Ba", "4i", 0.3329, 0, 0.6635], ["Cr", "2c", 0, 0, 0.5], ["Zr", "4i", 0.3328, 0, 0.1752], ["O", "2b", 0, 0.5, 0], ["O", "4e", 0.25, 0.25, 0], ["O", "4i", 0.1642, 0, 0.3407], ["O", "8j", 0.0775, 0.2366, 0.6567]], "relaxed_in": "r²SCAN+U (U = 1 eV on Cr)", "starting_structure": "a calculated one from the Alexandria database"}, "ground_state": {"method": "r²SCAN+U", "program": "dft", "energy_above_hull_meV_per_atom": 34, "magnetic_order": "antiferromagnetic"}, "notes_on_the_results": {"notes": ["The conductivity isn't settled, since the fitted force constants miss the cubic forces by 33.7%, where the limit is 25%. That is a failure of the fit, which in a magnet or a metal can come of the electrons changing their state as the atoms move.", "The solution itself came to 5.57 W/(m K), as a mean over directions. That and the figures below may be far off, and count as no values. The force constants were fitted to the forces in 48 randomly displaced supercells, with Born charges found by perturbation theory with PBEsol+U, on the crystal as relaxed in that, with a U of 2.8 eV on Cr.", "By direction, the solution came to 5.44 W/(m K) along a, 5.51 along b and 5.76 along c, and its principal values are 5.10, 5.51 and 6.11. The lowest lies 36° from a.", "The heat capacity is 2.47 MJ/(m³ K). In displacements as large as classical thermal motion's, the cubic forces are 15% of the harmonic ones. The strongest bonds set that figure, which says little of a loosely held atom. Over all the modes, most of which carry little heat, the phonons' widths are on average 2.4% of their frequencies. Four-phonon collisions make 6% of the scattering of those that carry the heat.", "Half of the heat is carried by phonons below 78 cm⁻¹, and nine tenths below 240, in a spectrum that reaches 793. Half is carried by free paths of over 16 nm, in modes that hold 1.2% of the heat capacity. Half is carried by phonons that are faster than 3.0 km/s, and half by those that live longer than 6.5 ps. These medians follow whichever modes still carry the heat, so more scattering can raise them.", "By frequency, in steps of 50 cm⁻¹ from zero, the shares of the heat are 28, 30, 6, 17, 9, 3 and 2%, with 3% above 350. By branch, counted from the lowest at each wavevector, the first 6 carry 16, 18, 23, 2, 1 and 1%, and the other 39 together 40%.", "These are the 8 modes with the largest shares of the heat on this mesh of 490 wavevectors, each with its number of equivalent wavevectors, its frequency, speed and lifetime, and their joint share: branch 3 at q = (0, 0, 1/7), ×2, 45 cm⁻¹, 6.5 km/s, 43 ps, 4.9%; branch 3 at q = (1/5, 0, 0), ×2, 43 cm⁻¹, 6.3 km/s, 41 ps, 4.5%; branch 3 at q = (0, 1/7, 0), ×2, 55 cm⁻¹, 6.2 km/s, 17 ps, 2.4%; branch 3 at q = (1/5, 1/7, 0), ×4, 69 cm⁻¹, 5.7 km/s, 12 ps, 2.2%; branch 3 at q = (1/5, 1/7, −1/7), ×4, 78 cm⁻¹, 5.0 km/s, 13 ps, 1.5%; branch 2 at q = (1/5, 1/7, 1/7), ×4, 46 cm⁻¹, 3.3 km/s, 28 ps, 1.5%; branch 1 at q = (1/5, 0, 1/7), ×2, 36 cm⁻¹, 3.6 km/s, 45 ps, 1.4%; branch 3 at q = (0, 1/7, 1/7), ×4, 68 cm⁻¹, 5.5 km/s, 8.6 ps, 1.4%. The modes nearest Γ also stand for the longer waves that the mesh misses, so their shares, and those of the lowest frequencies, depend on the mesh.", "It would be 5% higher without four-phonon scattering, 1% higher with one isotope of each element, and the same by relaxation times, which treat every collision as resisting the flow. Tunnelling between modes gives 12% of it, or 0.66 W/(m K), which is left out of the shares of the heat above. Our own correction for the longest sound waves, which phono3py's mesh samples poorly, gives 12% of the conductivity. In grains of 100 nm, whose walls scatter every phonon, it is 4.21 W/(m K), or 76% as much. That includes 0.66 W/(m K) of tunnelling, which was calculated again with the walls' scattering added to the modes' widths. Of the heat in those grains, tunnelling aside, half is carried below 126 cm⁻¹ and nine tenths below 267, and the lowest three branches carry 42%. With tunnelling, the conductivity within such a grain is 3.95 W/(m K) along a, 4.48 along b and 4.19 along c. Tunnelling isn't calculated again for the mean values without four-phonon scattering and with one isotope of each element, but is held at 0.66 W/(m K).", "By the fitted force constants, the lowest optical mode at Γ is 96 cm⁻¹, moving the atoms mostly along c, with 93% of its kinetic energy on Ba (76% on Ba1 and 17% on Ba2); and the lowest mode of the waves that double the cell, at q = (0, 0, 1/2), is 70 cm⁻¹, moving the atoms mostly along b, with 73% of its kinetic energy on Ba (41% on Ba1 and 32% on Ba2) and 20% on Zr. A mode can be low because its atoms are heavy, so these shares needn't show which atom is held most loosely.", "A separate calculation of its harmonic spectrum, by frozen waves, found no imaginary mode at its own wavevectors.", "The remaining notes are on the crystal's structure and ground state.", "The crystal's relaxation began in space group P-3m1 with 15 atoms in the primitive cell, and didn't keep that symmetry.", "In our tests on oxides of tetravalent or pentavalent Cr, so narrow a gap in r²SCAN with a U was typically a quarter of HSE06's. So it may be several times too narrow, though the only one that we could set against measurement was too wide."]}, "run_times": {"this_property": ["Drawing of randomly displaced supercells: 2 s on 4 vCPUs (AMD EPYC).", "r²SCAN+U single point, 52 runs (spin-polarised): from 69 s (90 atoms, 4 k-points) to 24 min (150 atoms, 12 k-points) on 16 vCPUs (AMD EPYC), summing to 8.3 h.", "PBEsol+U single point, 2 runs (30 atoms, 24 k-points, spin-polarised): 35 to 38 s each on 4 vCPUs (AMD EPYC).", "PBEsol+U single point, 2 runs (30 atoms, spin-polarised): 36 s (128 k-points) and 44 s (108 k-points) on 16 vCPUs (AMD EPYC).", "PBEsol+U search for the lowest filling of the orbitals (30 atoms, 9 k-points, spin-polarised, light settings): 62 s on 4 vCPUs (AMD EPYC).", "PBEsol+U relaxation (30 atoms, 45 k-points, spin-polarised, 8 steps): 56 s on 16 vCPUs (AMD EPYC).", "PBEsol+U single point with band energies, 3 runs (30 atoms, 108 k-points, spin-polarised): from 38 s (bands at 10 k-points) to 62 s (bands at 102 k-points) on 16 vCPUs (AMD EPYC), summing to 2.4 min.", "PBEsol+U DFPT permittivity and Born charges with their ground state (30 atoms, 108 k-points, further k-points of its own for the field's response, spin-polarised): 12 min on 16 vCPUs (AMD EPYC).", "phono3py and FourPhonon, phonon Boltzmann transport with three-phonon scattering and randomly sampled four-phonon processes, after a fit of force constants to given forces (15 atoms, 490 three-phonon q-points): 6.2 min on 16 vCPUs (AMD EPYC).", "Together these used 139 vCPU-hours."]}}